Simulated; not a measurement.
{"formula": "C14H8ClCuN5O4", "space_group": "Cc", "property": "electric field gradients and quadrupole couplings", "method": {"name": "r²SCAN+rVV10", "program": "dft", "known_error": "In our tests on 74 crystals, none a known magnet or with a U, 83 quadrupole couplings lay typically 10% from the measured ones, but small ones can be far off, and in four salts with nearly degenerate d orbitals Fe's Mössbauer splittings were mostly 1.6 to 3 times too large."}, "notes": ["The gradients are for atoms at rest. Vzz is the tensor's principal value of largest size. A coupling is the size of eQVzz/h, for the isotope's tabulated quadrupole moment Q (Stone, IAEA, INDC(NDS)-0833, 2021). A site's number counts its element's sites in the structure's order.", "The gradients are those of the magnetic state, whose order, uneven filling of the orbitals or slight distortion can give a site a gradient or an asymmetry that the structure's symmetry forbids. Where it makes a site's atoms differ, the largest is given. An NQR line leaves out the hyperfine field of that order, which would split it.", "Our tests had no ²H, and no ¹⁴N in a molecule. Where water or a CH₃, NH₃ or NH₄ group turns, a measured coupling is an average, and can be far smaller.", "The remaining notes are on the crystal's structure and ground state.", "Without a U, the gap in r²SCAN+rVV10 of a compound with moments on an open d shell can be several times too narrow.", "r²SCAN+rVV10 can choose the wrong magnetic order, or give one to a crystal that really has none."], "caution": "Some of these results are doubtful; see the notes after them.", "values": {"sites": {"Cu": {"Vzz_1e21_V_per_m2": -9.13, "asymmetry": 0.05, "Vzz_axis": "at 77° to its shortest bond (to N)", "isotope": "63Cu", "quadrupole_coupling_size_MHz": 48.6, "highest_NQR_line_MHz": 24.3}, "C1": {"Vzz_1e21_V_per_m2": 3.87, "asymmetry": 0.14}, "C2": {"Vzz_1e21_V_per_m2": 3.38, "asymmetry": 0.83}, "C3": {"Vzz_1e21_V_per_m2": 3.04, "asymmetry": 0.19}, "C4": {"Vzz_1e21_V_per_m2": -2.59, "asymmetry": 0.19}, "C5": {"Vzz_1e21_V_per_m2": -2.61, "asymmetry": 0.21}, "C6": {"Vzz_1e21_V_per_m2": 4.02, "asymmetry": 0.14}, "C7": {"Vzz_1e21_V_per_m2": 2.98, "asymmetry": 0.19}, "C8": {"Vzz_1e21_V_per_m2": 2.88, "asymmetry": 0.14}, "C9": {"Vzz_1e21_V_per_m2": 3.21, "asymmetry": 0.44}, "C10": {"Vzz_1e21_V_per_m2": 3.51, "asymmetry": 0.83}, "C11": {"Vzz_1e21_V_per_m2": -2.41, "asymmetry": 0.75}, "C12": {"Vzz_1e21_V_per_m2": 3.2, "asymmetry": 0.41}, "C13": {"Vzz_1e21_V_per_m2": -2.36, "asymmetry": 0.79}, "C14": {"Vzz_1e21_V_per_m2": 2.9, "asymmetry": 0.15}, "O1": {"Vzz_1e21_V_per_m2": 19.5, "asymmetry": 0.01, "isotope": "17O", "quadrupole_coupling_size_MHz": 12.0, "highest_NQR_line_MHz": 3.61}, "O2": {"Vzz_1e21_V_per_m2": 19.8, "asymmetry": 0.04, "isotope": "17O", "quadrupole_coupling_size_MHz": 12.3, "highest_NQR_line_MHz": 3.68}, "O3": {"Vzz_1e21_V_per_m2": 19.6, "asymmetry": 0.03, "isotope": "17O", "quadrupole_coupling_size_MHz": 12.1, "highest_NQR_line_MHz": 3.64}, "O4": {"Vzz_1e21_V_per_m2": 19.6, "asymmetry": 0.04, "isotope": "17O", "quadrupole_coupling_size_MHz": 12.2, "highest_NQR_line_MHz": 3.65}, "N1": {"Vzz_1e21_V_per_m2": -5.01, "asymmetry": 0.03, "isotope": "14N", "quadrupole_coupling_size_MHz": 2.48, "highest_NQR_line_MHz": 1.87}, "N2": {"Vzz_1e21_V_per_m2": 1.97, "asymmetry": 0.72, "isotope": "14N", "quadrupole_coupling_size_MHz": 0.975, "highest_NQR_line_MHz": 0.907}, "N3": {"Vzz_1e21_V_per_m2": 1.58, "asymmetry": 0.71, "isotope": "14N", "quadrupole_coupling_size_MHz": 0.781, "highest_NQR_line_MHz": 0.725}, "N4": {"Vzz_1e21_V_per_m2": 7.99, "asymmetry": 0.38, "isotope": "14N", "quadrupole_coupling_size_MHz": 3.95, "highest_NQR_line_MHz": 3.34}, "N5": {"Vzz_1e21_V_per_m2": -4.9, "asymmetry": 0.07, "isotope": "14N", "quadrupole_coupling_size_MHz": 2.42, "highest_NQR_line_MHz": 1.86}, "H1": {"Vzz_1e21_V_per_m2": 2.83, "asymmetry": 0.05, "isotope": "2H", "quadrupole_coupling_size_MHz": 0.195, "highest_NQR_line_MHz": 0.149}, "H2": {"Vzz_1e21_V_per_m2": 2.76, "asymmetry": 0.05, "isotope": "2H", "quadrupole_coupling_size_MHz": 0.19, "highest_NQR_line_MHz": 0.145}, "H3": {"Vzz_1e21_V_per_m2": 2.83, "asymmetry": 0.07, "isotope": "2H", "quadrupole_coupling_size_MHz": 0.196, "highest_NQR_line_MHz": 0.15}, "H4": {"Vzz_1e21_V_per_m2": 2.8, "asymmetry": 0.05, "isotope": "2H", "quadrupole_coupling_size_MHz": 0.193, "highest_NQR_line_MHz": 0.147}, "H5": {"Vzz_1e21_V_per_m2": 2.79, "asymmetry": 0.04, "isotope": "2H", "quadrupole_coupling_size_MHz": 0.193, "highest_NQR_line_MHz": 0.147}, "H6": {"Vzz_1e21_V_per_m2": 2.8, "asymmetry": 0.06, "isotope": "2H", "quadrupole_coupling_size_MHz": 0.194, "highest_NQR_line_MHz": 0.148}, "H7": {"Vzz_1e21_V_per_m2": 2.73, "asymmetry": 0.06, "isotope": "2H", "quadrupole_coupling_size_MHz": 0.189, "highest_NQR_line_MHz": 0.144}, "H8": {"Vzz_1e21_V_per_m2": 2.75, "asymmetry": 0.07, "isotope": "2H", "quadrupole_coupling_size_MHz": 0.19, "highest_NQR_line_MHz": 0.145}, "Cl": {"Vzz_1e21_V_per_m2": -0.44, "asymmetry": 0.98, "isotope": "35Cl", "quadrupole_coupling_size_MHz": 0.87, "highest_NQR_line_MHz": 0.5}}}, "structure": {"cell": {"a": 13.656, "b": 9.628, "c": 12.647, "beta": 121.57}, "sites": [["Cu", "4a", -0.0008, 0.2613, 0.0034], ["C", "4a", 0.0249, 0.2635, 0.4161], ["C", "4a", 0.0657, 0.4982, 0.8966], ["C", "4a", 0.0765, 0.3599, 0.3802], ["C", "4a", 0.0742, 0.0337, 0.2046], ["C", "4a", 0.0871, 0.1141, 0.8539], ["C", "4a", 0.2915, -0.0215, 0.6396], ["C", "4a", 0.2871, 0.1212, 0.6447], ["C", "4a", 0.3486, 0.0831, 0.0856], ["C", "4a", 0.3544, 0.2291, 0.07], ["C", "4a", 0.3435, 0.203, 0.6008], ["C", "4a", 0.4008, 0.0069, 0.5421], ["C", "4a", 0.4091, 0.2808, 0.0143], ["C", "4a", 0.4581, 0.0469, 0.9844], ["C", "4a", 0.4636, 0.1911, 0.9708], ["O", "4a", 0.1842, 0.4296, 0.7379], ["O", "4a", 0.1987, 0.3403, 0.1799], ["O", "4a", 0.3441, 0.5056, 0.2237], ["O", "4a", 0.3235, 0.4148, 0.3856], ["N", "4a", 0.0069, 0.4533, 0.9464], ["N", "4a", 0.0367, 0.1093, 0.1203], ["N", "4a", 0.0626, 0.1783, 0.9146], ["N", "4a", 0.1285, 0.0491, 0.7974], ["N", "4a", 0.4, 0.1465, 0.5526], ["H", "4a", 0.0304, 0.153, 0.4031], ["H", "4a", 0.1051, 0.4205, 0.8687], ["H", "4a", 0.1251, 0.3286, 0.3387], ["H", "4a", 0.243, 0.173, 0.6843], ["H", "4a", 0.251, 0.088, 0.175], ["H", "4a", 0.3129, 0.298, 0.1023], ["H", "4a", 0.3442, 0.3151, 0.6068], ["H", "4a", 0.4109, 0.3917, 0.0009], ["Cl", "4a", 0.2627, 0.459, 0.2566]], "relaxed_in": "r²SCAN+rVV10", "starting_structure": "a measured one from the Crystallography Open Database"}, "ground_state": {"method": "r²SCAN+rVV10", "program": "dft", "energy_above_hull_meV_per_atom": 501, "magnetic_order": "ferromagnetic", "kind_of_order_is_decided_in_this_method": false}, "notes_on_the_results": {"notes": ["Among the atoms of Cu, Vzz lies along 2 different directions.", "By Löwdin's projections, Cu's d orbitals hold 9.28 electrons, and dxy + dx²−y² − (dxz + dyz)/2 − dz² is −0.58, with z along the axis of Vzz. These counts move charge from anions to cations, so they compare only between sites with like neighbours, and to about 0.03 electron. A positive imbalance makes Vzz more positive, but uneven p orbitals, which aren't counted, often outweigh it.", "Where the asymmetry is near 1, Vzz's sign and axis say little.", "The remaining notes are on the crystal's structure and ground state.", "Its volume ends 6% smaller than in the measured structure from which it began. The calculation leaves out thermal and zero-point expansion.", "The magnetic order is undecided, since the lowest states are too close to rank with confidence."]}, "run_times": {"this_property": ["r²SCAN+rVV10 single point with electric field gradients (66 atoms, 63 k-points, spin-polarised): 2.6 min on 16 vCPUs (AMD EPYC).", "r²SCAN+rVV10 single point (66 atoms, 63 k-points, spin-polarised): 2.8 min on 16 vCPUs (AMD EPYC).", "Together these used 86 vCPU-minutes."]}}